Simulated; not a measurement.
{"material": "amorphous Ga₃₈In₃₄Zn₂₈ oxide", "nominal_atomic_percent": {"Ga": 16.1, "In": 14.41, "O": 57.63, "Zn": 11.86}, "how_its_cells_were_made": "The learned potential PET-MAD-S 1.6 cooled 6 melts of about 98 atoms (starting temperature 3100 to 3600 K) at 69 to 80 K/ps, with its pressure corrected to DFT's, to 45% of their starting temperature, and then to 300 K in a few ps. VASP, in r²SCAN+rVV10 without spin, then relaxed each glass's atoms and volume at 0 K. Springs kept the hot anions from pairing. So fast a quench leaves more disorder than a real glass has, and the composition may really crystallise or unmix.", "cell": "Number 4 of 6. One cell's values scatter about the glass's.", "atoms_in_the_cell": {"Ga": 15, "In": 15, "O": 57, "Zn": 12}, "structure": {"method": "A learned potential's quench, last relaxed in r²SCAN+rVV10 by our DFT code.", "cubic_cell_side_angstrom": 10.864, "positions_angstrom": {"Ga": [[10.26, 7.59, 9.76], [2.57, 6.26, 10.43], [0.25, 5.76, 4.99], [7.5, 5.73, 3.26], [10.16, 1.16, 5.43], [1.86, 9.33, 10.49], [8.96, 6.44, 6.85], [2.2, 0.97, 1.46], [1.86, 2.71, 4.23], [6.24, 3.13, 9.72], [3.29, 3.27, 10.84], [6.06, 6.5, 10.3], [8.22, 4.39, 0.27], [3.85, 10.58, 6.6], [8.14, 0.46, 3.13]], "In": [[9.06, 8.88, 4.8], [10.13, 10.52, 8.37], [3.8, 5.4, 5.06], [3.96, 8.21, 8.08], [7.15, 8.64, 8.37], [4.96, 5.12, 2.01], [10.18, 3.39, 2.88], [7.81, 0.85, 10.3], [5.87, 8.75, 5.12], [2.06, 7.25, 2.53], [7.28, 3.48, 5.1], [1.59, 2.12, 7.49], [9.2, 3.48, 7.84], [5.66, 1.55, 1.54], [7.29, 8.72, 1.72]], "O": [[2.02, 3.96, 8.08], [9.69, 8.01, 0.59], [5.67, 1.19, 10.24], [9.96, 10.33, 6.14], [2.56, 9.33, 6.92], [3.36, 5.79, 3.08], [0.56, 6.2, 9.63], [1.36, 2.25, 2.5], [10.03, 7.21, 5.54], [4.48, 3.51, 9.45], [10.58, 1.65, 8.03], [6.09, 2.01, 6.08], [2.56, 1.62, 10.59], [5.72, 7.08, 8.51], [3.53, 1.25, 7.58], [9.63, 1.5, 3.62], [7.5, 2.35, 8.62], [0.49, 9.04, 9.24], [2.07, 4.6, 0.25], [6.8, 1.92, 3.35], [0.55, 4.02, 4.41], [9.22, 9.77, 2.81], [3.44, 3.24, 4.88], [1.89, 6.24, 5.81], [2.93, 6.51, 8.63], [6.95, 4.94, 9.81], [7.23, 0.01, 1.47], [4.53, 7.3, 5.89], [3.45, 9.61, 9.66], [3.89, 0.45, 2.03], [2.05, 7.71, 0.54], [7.98, 10.52, 8.35], [8.22, 7.39, 3.17], [4.42, 3.23, 1.44], [7.0, 5.54, 1.47], [7.73, 4.99, 6.71], [4.84, 4.62, 6.72], [8.78, 2.24, 6.12], [9.76, 4.76, 1.34], [7.38, 10.35, 4.67], [1.27, 10.3, 1.07], [2.42, 8.83, 3.73], [4.42, 10.51, 4.87], [5.59, 8.59, 3.01], [8.67, 4.48, 3.91], [6.83, 8.16, 10.63], [9.67, 0.1, 10.47], [10.36, 5.09, 6.92], [7.46, 7.84, 6.25], [9.51, 3.88, 9.82], [8.96, 7.47, 8.45], [4.42, 6.14, 0.21], [5.96, 5.04, 4.06], [5.39, 9.68, 7.3], [1.13, 1.53, 5.5], [0.33, 6.47, 3.22], [7.32, 2.76, 0.5]], "Zn": [[3.99, 0.59, 9.58], [2.38, 8.11, 5.48], [0.24, 4.48, 10.57], [9.8, 6.73, 1.99], [6.12, 6.1, 6.84], [1.16, 5.69, 7.76], [5.79, 0.86, 4.56], [10.2, 9.93, 1.14], [7.39, 1.03, 7.11], [4.39, 2.74, 6.53], [3.77, 4.81, 8.27], [3.97, 9.7, 3.02]]}}, "density": {"method": "The volume that VASP's r²SCAN+rVV10 gave after the learned potential's quench.", "known_error": "It was 4% from the measured density (root mean square) in 45 oxide glasses and dense films.", "g_per_cm3": 5.78}, "thermal_conductivity": {"method": "Calculated by the harmonic theory of Allen and Feldman, in r²SCAN+rVV10 without spin, by our plane-wave PAW DFT code. That relaxed the cell's atoms again at its volume, to 0.003 eV/Å, and found its force constants by perturbation theory, at 500 eV and Γ. They were interpolated to 4×4×4 wavevectors, with the long-ranged forces of the Born charges. A mode's diffusivity sums its couplings to the others by the heat flux, and we gave that sum's delta function a Gaussian's standard deviation of 0.99 meV, which is four spacings of the lower half of the modes. The modes have Bose–Einstein statistics, and the structure is frozen at every temperature. Anharmonicity, the long free paths of sound waves, any electrons' heat and a film's interfaces are left out.", "known_error": "It usually reads low, and it failed its check on films. For about 55 bulk oxide glasses at room temperature, it gave a median 0.8 of the measured value, and 0.65 to 1.1 for eight in ten. About a quarter of those were measured as diffusivities, which we multiplied by our own heat capacities. For 19 oxide and nitride films the median was 0.8 too, but that range was 0.5 to 1.6, and it predicted the changes between one laboratory's films no better than assuming none. In–Zn and In–Ga–Zn oxides read 0.45 to 0.75, and no oxide of Hf or Zr could be checked. Other temperatures are nearly unchecked, and the cold values can be much lower still, as Si₃N₄'s was at 100 K.", "at_300_k_w_per_m_k": 0.705, "along_x_y_and_z_at_300_k_w_per_m_k": [0.715, 0.706, 0.694], "by_temperature_w_per_m_k": {"100 K": 0.412, "150 K": 0.532, "200 K": 0.612, "250 K": 0.667, "300 K": 0.705, "400 K": 0.752, "500 K": 0.777, "600 K": 0.793}}, "dielectric_response": {"method": "Perturbation theory in r²SCAN+rVV10 by our DFT code, on a shifted 2×2×2 mesh, with the ions' part from the harmonic modes at Γ. One soft mode can dominate that part in a cell.", "known_error": "These weren't themselves checked against measurements. In 356 oxide cells both constants were a median 2% above those of a method in VASP, whose static constant erred by about 25% against measured oxides. That one was 1.6 to 1.8 times too high for five of nine films with much La or Zr, and only 0.4 to 0.6 of the four highest measured constants, those of Nb₂O₅, SrTa₂O₆, LaLuO₃ and a bismuth borate.", "electronic_dielectric_constant": 3.97, "static_dielectric_constant": 12.4, "mean_born_charges_e": {"Ga": 2.87, "In": 3.19, "O": -2.03, "Zn": 2.09}}, "run_times": ["r²SCAN+rVV10 relaxation, perturbation theory with a field and Allen–Feldman sums in our DFT code (99 atoms): 700 s on 16 vCPUs (AMD EPYC)."]}